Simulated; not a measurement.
{"formula": "La3ReO6Cl3", "space_group": "P6_3/m", "property": "Bader charges", "method": {"name": "r²SCAN, with Bader's analysis of the density", "program": "our DFT code", "known_error": "In our tests on over 100 crystals, our DFT code's and VASP's mean charges of an element differed by 0.01 e in the median, and by about 0.3 e at most, in perchlorates, where our DFT code's match a calculation with all the electrons."}, "notes": ["A Bader charge is not an oxidation state: in a salt it's usually smaller, and in an alloy it also counts how the atoms share the space.", "Our own script averages the atoms' charges, and gives any maximum of the density on a bond between two like atoms of a non-metal or metalloid to those atoms.", "The values leave out spin–orbit coupling.", "The remaining notes are on the crystal's structure and ground state.", "With spin–orbit coupling a gap in r²SCAN is usually too narrow, so it needn't be nearer the real one than the gap without.", "The magnetic orders were compared without spin–orbit coupling, which is strong on Re, and can change which is lowest.", "r²SCAN can choose the wrong magnetic order, or give one to a crystal that really has none."], "caution": "The crystal's structure or ground state is in some doubt; see the notes after the results.", "values": {"mean_charges_e": {"La": 2.2, "Re": 2.75, "O": -1.19, "Cl": -0.74}, "mean_basin_volumes_Å3": {"La": 17.9, "Re": 9.9, "O": 11.9, "Cl": 25.0}}, "structure": {"cell": {"a": 9.449, "c": 5.44}, "sites": [["La", "6h", 0.4059, 0.0917, 0.25], ["Re", "2c", "1/3", "2/3", 0.25], ["O", "12i", 0.164, 0.5273, 0.0239], ["Cl", "6h", 0.047, 0.8055, 0.25]], "relaxed_in": "r²SCAN", "starting_structure": "a calculated one from the Materials Project"}, "ground_state": {"method": "r²SCAN", "program": "our DFT code", "energy_above_hull_meV_per_atom": 0, "magnetic_order": "antiferromagnetic"}, "notes_on_the_results": {"notes": ["The remaining notes are on the crystal's structure and ground state.", "The ground state's band edges weren't searched for again with spin–orbit coupling, so its gap with that may be too wide.", "Without a U, the gap in r²SCAN of a compound with moments on an open d shell can be several times too narrow."]}, "run_times": {"this_property": ["Our DFT code, r²SCAN single point with Bader charges (52 atoms, 4×4×4 k-mesh, spin-polarised): 87 s on 16 vCPUs (Intel Xeon)."]}}